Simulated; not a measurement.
{"formula": "Fr2S3", "space_group": "Cmc2_1", "property": "spin–orbit splittings at the band edges", "method": {"name": "r²SCAN with spin–orbit coupling", "program": "dft", "known_error": "In our tests on 11 semiconductors with no atom heavier than tellurium, r²SCAN's split-off energies were typically 5% under the measured ones (in Carrier and Wei, arXiv:cond-mat/0403409), while its gaps are usually too narrow, and its spin splittings have had only one test against measurement (Sakano et al., arXiv:1205.3005)."}, "notes": ["The bands, and so the gap, were made self-consistent with spin–orbit coupling, with no atom moved.", "Coordinates of k are in the reciprocal axes of the conventional cell.", "The remaining notes are on the crystal's structure and ground state.", "Nearly all the compounds of Fr from which the hull is built are copies of like elements' compounds, so a missing competing phase is likelier than usual.", "The gap in r²SCAN+rVV10 is typically 20 to 30% too narrow, by our tests."], "values": {"r²SCAN_gap_without_the_coupling_eV": 1.62, "r²SCAN_gap_with_the_coupling_eV": 1.6, "valence_top_at": "near k = (0.6, 0, 0)", "conduction_bottom_at": "near k = (0, 0.97, 0)", "valence_spin_splitting_meV": 25, "conduction_spin_splitting_meV": 2, "conduction_spin_splitting_coefficient_α_eV_Å": 0.06}, "structure": {"cell": {"a": 7.681, "b": 11.291, "c": 8.092}, "sites": [["Fr", "4a", 0, 0.0686, 0], ["Fr", "4a", 0, 0.3998, 0.2241], ["S", "4a", 0, 0.2924, 0.6951], ["S", "8b", 0.2189, 0.3321, 0.8377]], "relaxed_in": "r²SCAN+rVV10", "starting_structure": "a guess, made by putting other elements into another crystal's structure, with its cell estimated from like compounds, by learned potentials and a fit to DFT's volumes"}, "ground_state": {"method": "r²SCAN+rVV10", "program": "dft", "energy_above_hull_meV_per_atom": 0, "magnetic_order": "none"}, "notes_on_the_results": {"notes": ["Without the coupling, neither edge is a threefold level that lies clear of the other bands, so no split-off energy is given.", "Spins at the valence edge: the band's two branches lie 25 meV apart, with their spins along [0 1 0]. The edge is a valley away from the k-points at which time reversal makes them meet, so it has no linear coefficient. Of such points the band comes nearest to the edge at the zone-boundary point k = (0.5, 0.5, 0), 50 meV lower, near which its branches part by 2αk, with α of 0.07 eV Å roughly across [3 −1 0] and next to nothing along it.", "Spins at the conduction edge: the band's two branches lie 2.1 meV apart. The edge lies 0.017 Å⁻¹ from the zone-boundary point k = (0, 1, 0), where time reversal makes them meet, and under 1 meV lower than the band there. Near that point they part by 2αk, with a linear coefficient α of 0.06 eV Å along [0 1 0], under 0.05 along [1 0 0], and next to nothing at right angles to both. The spins keep mostly to one axis, along [1 0 0]. Their component along it makes up 91% of their squared length, with each direction of k weighted by its splitting squared. Rashba's pattern makes up 21% of the spins' squared length, with the same weights."]}, "run_times": {"this_property": ["r²SCAN single point, 2 runs (10 atoms): 19 s (36 k-points) and 45 s (128 k-points) on 4 vCPUs (Intel Xeon).", "r²SCAN single point with band energies, 2 runs (10 atoms, 36 k-points): 41 s (bands at 23 k-points) and 66 s (bands at 53 k-points) on 4 vCPUs (Intel Xeon).", "r²SCAN+SOC single point with band energies (10 atoms, 36 k-points, with a search for the band edges over many further k-points): 2.5 min on 16 vCPUs (AMD EPYC).", "Together these used 51 vCPU-minutes."]}}